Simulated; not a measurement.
{"formula": "ZnAl2Se4", "space_group": "Pm", "property": "relaxed structure and formation energy", "method": {"name": "r²SCAN+rVV10", "program": "dft"}, "notes": ["A learned potential took the relaxation's first steps, and DFT finished it. No distortion of lower symmetry was looked for, except any that an order of spins or orbitals brings, so the crystal may be unstable against one.", "The hull is built from a list of measured and predicted phases of these elements, in the same method. Most of those were relaxed by a learned potential and then loosely by DFT, which in a few left the potential's cell as it was.", "A label such as Al1 counts that element's sites, in the structure's order.", "The formation energy is relative to hcp Zn, fcc Al and trigonal Se.", "The relaxed crystal is itself among the listed phases, one from the Materials Project.", "The gap in r²SCAN+rVV10 is typically 20 to 30% too narrow, by our tests."], "values": {"formation_energy_eV_per_atom": -0.923, "energy_above_hull_meV_per_atom": 53, "cohesive_energy_eV_per_atom": 3.78, "band_gap_eV": 1.67, "gap_is_direct": true, "least_direct_gap_eV": 1.67, "density_g_per_cm3": 4.32, "volume_Å3_per_atom": 23.88, "magnetic_order": "none", "dimensions_of_bonding": 3, "is_polar": true, "nearest_neighbours_Å": {"Al–Se": 2.3, "Zn–Se": 2.43}, "neighbours": {"Zn": "4 Se (2 at 2.43 and 2 at 2.48 Å) [ZnSe₄ tetrahedron, angles 101 to 113°]", "Al1 and Al2": "4 Se at 2.30 to 2.51 Å [AlSe₄ tetrahedron, angles 102 to 120°]", "Se1 and Se2": "2 Al at 2.42 Å and 1 Zn at 2.43 Å", "Se3": "2 Al at 2.30 and 2.31 Å (104° apart)", "Se4": "2 Al at 2.47 and 2.51 Å and 2 Zn at 2.48 Å"}, "shortest_distances_of_other_pairs_Å": {"Al–Al": 3.62, "Zn–Al": 3.78, "Zn–Zn": 3.83}, "lowest_mixture_of_other_formulas": [{"formula": "Al2Se3", "space_group": "Pnma", "share_of_atoms": 0.714, "formation_energy_eV_per_atom": -0.996, "structure_is_by_analogy": true}, {"formula": "ZnSe", "space_group": "F-43m", "share_of_atoms": 0.286, "formation_energy_eV_per_atom": -0.828, "structure_is_from": "the Materials Project"}], "energy_above_that_mixture_meV_per_atom": 25}, "measured": ["Measured on ZnAl2Se4 (I-4): band gap 3.68 eV (single crystal, 10 K, direct, from A exciton series limit, E||c, excitonic reflection spectra).", "Measured on ZnAl2Se4 (I-4): band gap 3.5 eV (single crystal, 298 K).", "Measured on ZnAl2Se4 (phase not stated): band gap 3.68 eV (single crystal, 10 K, direct, A exciton series limit, E||c, excitonic reflection spectra).", "Measured on ZnAl2Se4 (I-4): band gap 3.52 eV (13 K, optical energy gap).", "Measured on ZnAl2Se4 (chalcopyrite type, I-4): density 4.37 g/cm³.", "Measured on ZnAl2Se4 (I-4): density 4.37 g/cm³ (direct experimental density, not x-ray).", "Measured on Al2ZnSe4 (I-4): volume 23.58 Å³/atom (diffraction)."], "structure": {"cell": {"a": 6.404, "b": 3.826, "c": 6.822, "beta": 90.28}, "sites": [["Zn", "1a", 0, 0, 0], ["Al", "1b", 0.0102, 0.5, 0.4813], ["Al", "1b", 0.4619, 0.5, 0.8029], ["Se", "1a", 0.3794, 0, 0.0054], ["Se", "1a", 0.8464, 0, 0.3257], ["Se", "1b", 0.3711, 0.5, 0.4766], ["Se", "1b", 0.854, 0.5, 0.8124]], "relaxed_in": "r²SCAN+rVV10", "before_relaxation": {"source": "a calculated one from the Materials Project", "space_group": "Pm", "cell": {"a": 6.517, "b": 3.87, "c": 6.987, "beta": 90.33}, "sites": [["Zn", "1a", 0, 0, 0], ["Al", "1b", 0.0099, 0.5, 0.4862], ["Al", "1b", 0.4603, 0.5, 0.8072], ["Se", "1a", 0.3792, 0, 0.0063], ["Se", "1a", 0.8522, 0, 0.327], ["Se", "1b", 0.3682, 0.5, 0.4855], ["Se", "1b", 0.8514, 0.5, 0.8126]]}}, "notes_on_the_results": {"notes": ["Through its 4 Se, Zn shares corners with 2 Zn (Zn–Se–Zn 101°) and 8 Al. Through its 4 Se, each Al shares corners with 4 Zn and 4 Al (Al–Se–Al 104 to 113°).", "The crystal lies 53 meV per atom above another structure of this formula, a measured one (COD 1537366) in space group I-4. That structure has a formation energy of −0.976 eV per atom and 23.8 Å³ per atom, and is listed with 7 atoms in its primitive cell. On its own mesh of k-points, that structure's gap is 2.9 eV in r²SCAN+rVV10.", "The Al₂Se₃ in the mixture lies 5 meV per atom below a measured form, which is in space group Cc (COD 2310488).", "No moments survive from a start with parallel spins.", "The band gap is direct, at Γ."], "on_the_method": {"known_error": "On compounds with a large volume per atom in our tests, it missed measured formation enthalpies by 0.06 eV per atom and volumes by 1.7% on average. Its competing phases and elements may have used any of our builds. Put on one zero, their energies agreed within 0.13 meV per atom in nine of ten, but about one magnetic run in fifty ended in another state."}}, "run_times": {"relaxation_and_ground_state": ["The learned potential PET-MAD, first guess at the structure, which DFT may not use (7 atoms): 11 s on 4 vCPUs (AMD EPYC).", "r²SCAN+rVV10 single point, 2 runs (7 atoms): 14 s (216 k-points) and 16 s (48 k-points, spin-polarised) on 4 vCPUs (AMD EPYC).", "r²SCAN+rVV10 relaxation (7 atoms, 48 k-points, 6 steps): 14 s on 4 vCPUs (AMD EPYC).", "r²SCAN+rVV10 single point with band energies, 2 runs (7 atoms, 54 k-points): 11 s (bands at 5 k-points) and 22 s (bands at 117 k-points) on 4 vCPUs (AMD EPYC).", "Together these used 5.9 vCPU-minutes."]}}